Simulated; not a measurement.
{"formula": "In2AlF9", "space_group": "P321", "property": "second-order optical susceptibility", "method": {"name": "r²SCAN perturbation theory to third order, for the electrons at low frequency with the ions held", "program": "The DFT code, with our own scripts for the figures over directions", "known_error": "In our tests on 17 crystals with gaps over 1.5 eV in r²SCAN, a main entry was typically 15% from the one measured with infrared light and at worst 3 times it, in NaNO₂, and small entries were far rougher."}, "notes": ["The response has local fields but no excitons, and keeps r²SCAN's own gap, which is about 5.6 eV on its k-mesh, though a mesh can miss the band edges.", "d is half of χ⁽²⁾, in Voigt's notation with x along a and z along c. Symmetry, and Kleinman's at low frequency, gives the entries that aren't listed, and all change sign in the inverted crystal.", "A powder's d is Kurtz and Perry's root mean square over orientations, which ignores phase matching. The largest d is a size, without its sign.", "Miller's ratio is the powder's d over the cube of the mean linear susceptibility.", "The remaining notes are on the crystal's structure and ground state.", "The gap of a halide in r²SCAN is typically 25 to 35% too narrow, by our tests."], "structure": {"cell": {"a": 5.542, "c": 6.933}, "sites": [["In", "2d", "1/3", "2/3", 0.3164], ["Al", "1a", 0, 0, 0], ["F", "3f", 0.5434, 0, 0.5], ["F", "6g", 0.1501, 0.3089, 0.1491]], "relaxed_in": "r²SCAN", "starting_structure": "a calculated one, made by putting other elements into a structure from the Materials Project or the Crystallography Open Database and relaxing it with the learned potential PET-OMat"}, "values": {"powder_d_pm_per_V": 0.06, "largest_d_with_pump_and_harmonic_polarised_alike_pm_per_V": 0.08, "light_polarised_for_that_d": "along a", "d_pm_per_V": {"d11": -0.08}, "refractive_indices_for_light_polarised": {"across c": 1.404, "along c": 1.408}, "miller_ratio_pm_per_V": 0.062}, "ground_state": {"method": "r²SCAN", "program": "dft", "energy_above_hull_meV_per_atom": 27, "magnetic_order": "none"}, "run_times": {"this_property": ["r²SCAN DFPT Raman tensors and χ⁽²⁾ with their ground state (12 atoms, 3×3×3 k-mesh, 48-point k-mesh for the density and further k-points of its own for the field's response): 26 s on 16 vCPUs (AMD EPYC)."]}}